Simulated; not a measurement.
{"series": "Binding of C₆H₁₈N₄, to give M(II) with 1 × triethylenetetramine, at a net charge of +2", "what_changes": "the element M", "about": "These values are gathered from the members' own records, and the series may have further members that aren't given here. A pair of members is compared in the methods that have both. The methods disagree on it if two put it in opposite orders, each by more than any stated margin, and it's otherwise too close to tell if one is within that margin. Signs are counted likewise. A percentage is null where the mean size is within the margin. Agreement between methods doesn't show that they're right.", "quantities": [{"quantity": "log₁₀ K of binding, with 12 outer waters", "methods_and_checks": ["Single points in def2-TZVPD and SMD water, with any CCSD(T) in a local approximation (DLPNO) and near its basis limit, on B3LYP-D4's structures and vibrations of the lowest forms that a learned potential proposed, at 25 °C. Any CCSD(T) has ωB97M-V's outer waters. All methods share their arrangements, which scatter by about 6 kJ/mol a solute, so small differences between members may be chance. Against 553 binding constants that were measured, or follow from measured constants, ωB97M-V's values with 12 outer waters were 2.5 powers of ten off on average (50% of their mean size), with a mean error of +1.8. The other methods' average misses were: PBE0-D3(BJ) 3.3, r²SCAN-D4 2.9, CCSD(T) 2.5 (on 131). Between like-charged cases that differ only in the ion or the ligand, the 2741 changes were off by 67% of their measured mean size, and 92% of the 1754 of a power of ten or more had the right sign. Within one oxidation state, the 2708 changes were off by 67% of their measured mean size, and 92% of the 1736 of a power of ten or more had the right sign. The check of ωB97M-V, whose marks were 2 powers of ten, 50% and 85%, was missed."], "members": [{"member": "Co", "note": "[Co(H₂O)₆]²⁺ + C₆H₁₈N₄ ⇌ [Co(C₆H₁₈N₄)(H₂O)₂]²⁺ + 4 H₂O.", "ωB97M-V": 19.3, "PBE0-D3(BJ)": 21.1, "r²SCAN-D4": 18.4}, {"member": "Ni", "note": "[Ni(H₂O)₆]²⁺ + C₆H₁₈N₄ ⇌ [Ni(C₆H₁₈N₄)(H₂O)₂]²⁺ + 4 H₂O.", "ωB97M-V": 21.0, "PBE0-D3(BJ)": 23.1, "r²SCAN-D4": 20.6}, {"member": "Cu", "note": "[Cu(H₂O)₆]²⁺ + C₆H₁₈N₄ ⇌ [Cu(C₆H₁₈N₄)(H₂O)]²⁺ + 5 H₂O.", "ωB97M-V": 26.3, "PBE0-D3(BJ)": 30.2, "r²SCAN-D4": 27.3}, {"member": "Zn", "note": "[Zn(H₂O)₆]²⁺ + C₆H₁₈N₄ ⇌ [Zn(C₆H₁₈N₄)(H₂O)₂]²⁺ + 4 H₂O.", "ωB97M-V": 16.8, "PBE0-D3(BJ)": 18.4, "r²SCAN-D4": 14.7}], "agreement": {"margin": 0.5, "all methods": {"on_each_member's_sign": {"agree": 4, "disagree": 0}, "on_each_pair's_order": {"agree": 6, "disagree": 0}}, "PBE0-D3(BJ) against ωB97M-V": {"on_each_member's_sign": {"agree": 4, "disagree": 0}, "on_each_pair's_order": {"agree": 6, "disagree": 0}, "mean_difference": 2.35, "mean_absolute_difference_as_percent_of_the_mean_size": 11.3, "mean_absolute_difference_in_changes_between_members_as_percent_of_their_mean_size": 23.8}, "r²SCAN-D4 against ωB97M-V": {"on_each_member's_sign": {"agree": 4, "disagree": 0}, "on_each_pair's_order": {"agree": 6, "disagree": 0}, "mean_difference": -0.6, "mean_absolute_difference_as_percent_of_the_mean_size": 5.3, "mean_absolute_difference_in_changes_between_members_as_percent_of_their_mean_size": 32.5}}}, {"quantity": "log₁₀ K of binding, with no outer waters", "methods_and_checks": ["Single points in def2-TZVPD and SMD water, with any CCSD(T) in a local approximation (DLPNO) and near its basis limit, on B3LYP-D4's structures and vibrations of the lowest forms that a learned potential proposed, at 25 °C. Each species' form was chosen by ωB97M-V, allowing for outer waters, and so needn't be its lowest without them, or in another method. Against 553 binding constants that were measured, or follow from measured constants, ωB97M-V's values with no outer waters were 9.3 powers of ten off on average (185% of their mean size), with a mean error of +9.3. The other methods' average misses were: PBE0-D3(BJ) 10.0, r²SCAN-D4 10.1, LC-ωPBE-D3(BJ) 10.4, CCSD(T) 9.1 (on 188). Between like-charged cases that differ only in the ion or the ligand, the 2741 changes were off by 121% of their measured mean size, and 93% of the 1754 of a power of ten or more had the right sign. Within one oxidation state, the 2708 changes were off by 120% of their measured mean size, and 93% of the 1736 of a power of ten or more had the right sign. The check of ωB97M-V, whose marks were 2 powers of ten, 50% and 85%, was missed."], "members": [{"member": "Co", "note": "[Co(H₂O)₆]²⁺ + C₆H₁₈N₄ ⇌ [Co(C₆H₁₈N₄)(H₂O)₂]²⁺ + 4 H₂O.", "ωB97M-V": 24.6, "PBE0-D3(BJ)": 26.6, "r²SCAN-D4": 24.4, "LC-ωPBE-D3(BJ)": 30.1}, {"member": "Ni", "note": "[Ni(H₂O)₆]²⁺ + C₆H₁₈N₄ ⇌ [Ni(C₆H₁₈N₄)(H₂O)₂]²⁺ + 4 H₂O.", "ωB97M-V": 27.6, "PBE0-D3(BJ)": 29.6, "r²SCAN-D4": 27.8, "LC-ωPBE-D3(BJ)": 33.5}, {"member": "Cu", "note": "[Cu(H₂O)₆]²⁺ + C₆H₁₈N₄ ⇌ [Cu(C₆H₁₈N₄)(H₂O)]²⁺ + 5 H₂O.", "ωB97M-V": 36.9, "PBE0-D3(BJ)": 40.3, "r²SCAN-D4": 39.4, "LC-ωPBE-D3(BJ)": 45.2}, {"member": "Zn", "note": "[Zn(H₂O)₆]²⁺ + C₆H₁₈N₄ ⇌ [Zn(C₆H₁₈N₄)(H₂O)₂]²⁺ + 4 H₂O.", "ωB97M-V": 24.7, "PBE0-D3(BJ)": 26.7, "r²SCAN-D4": 23.7, "LC-ωPBE-D3(BJ)": 29.9}], "agreement": {"margin": 0.5, "all methods": {"on_each_member's_sign": {"agree": 4, "disagree": 0}, "on_each_pair's_order": {"agree": 5, "disagree": 0, "too_close_to_tell": 1}}, "PBE0-D3(BJ) against ωB97M-V": {"on_each_member's_sign": {"agree": 4, "disagree": 0}, "on_each_pair's_order": {"agree": 5, "disagree": 0, "too_close_to_tell": 1}, "mean_difference": 2.35, "mean_absolute_difference_as_percent_of_the_mean_size": 8.3, "mean_absolute_difference_in_changes_between_members_as_percent_of_their_mean_size": 10.6}, "r²SCAN-D4 against ωB97M-V": {"on_each_member's_sign": {"agree": 4, "disagree": 0}, "on_each_pair's_order": {"agree": 5, "disagree": 0, "too_close_to_tell": 1}, "mean_difference": 0.375, "mean_absolute_difference_as_percent_of_the_mean_size": 3.4, "mean_absolute_difference_in_changes_between_members_as_percent_of_their_mean_size": 27.4}, "LC-ωPBE-D3(BJ) against ωB97M-V": {"on_each_member's_sign": {"agree": 4, "disagree": 0}, "on_each_pair's_order": {"agree": 5, "disagree": 0, "too_close_to_tell": 1}, "mean_difference": 6.23, "mean_absolute_difference_as_percent_of_the_mean_size": 21.9, "mean_absolute_difference_in_changes_between_members_as_percent_of_their_mean_size": 24.4}}}, {"quantity": "the product's shortest bond from the centre to that ligand, in Å", "methods_and_checks": ["B3LYP-D4 in C-PCM water, with no outer waters. Each species' form was chosen by ωB97M-V, allowing for outer waters, and so needn't be its lowest without them, or in another method."], "members": [{"member": "Co", "note": "In [Co(C₆H₁₈N₄)(H₂O)₂]²⁺.", "B3LYP-D4": 2.155}, {"member": "Ni", "note": "In [Ni(C₆H₁₈N₄)(H₂O)₂]²⁺.", "B3LYP-D4": 2.11}, {"member": "Cu", "note": "In [Cu(C₆H₁₈N₄)(H₂O)]²⁺.", "B3LYP-D4": 2.041}, {"member": "Zn", "note": "In [Zn(C₆H₁₈N₄)(H₂O)₂]²⁺.", "B3LYP-D4": 2.122}]}]}